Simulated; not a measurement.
{"formula": "CuInGa4Se8", "space_group": "P-42m", "property": "surface energy and band edges", "of": {"face": "(1 0 1)", "termination": "Se, with Se at 0.14 Å and Ga at 0.71 Å beneath it as cut"}, "method": {"name": "r²SCAN+rVV10 on a slab, with HSE06 for the band edges that are marked so", "program": "dft", "known_error": "In our tests on ten faces, ionisation energies were on average 0.4 eV off in HSE06 and 0.8 in r²SCAN, and up to 1.1 and 1.7 too low (MgO), and seven faces' affinities 0.3 and 0.4 eV off on average, and up to 0.9 and 1.2; the surface energy is untested."}, "notes": ["The band edges are the crystal's own, and leave out the face's states in the gap.", "The cut breaks 5.8 Ga–Se (2.39 to 2.48 Å) bonds per nm², for the two new faces together.", "The slab is bare and stoichiometric. A learned potential (PET-OMat) chose its cut and starting positions, from which r²SCAN+rVV10 relaxed it, with its middle held. A reconstruction may have been missed.", "The remaining notes are on the crystal's structure and ground state.", "r²SCAN+rVV10 puts Cu's and Ag's filled d levels too high, so such a compound's gap is typically 0.6 to 1.1 eV too narrow, and can close."], "structure": {"cell": {"a": 5.459, "c": 11.344}, "sites": [["Cu", "1a", 0, 0, 0], ["In", "1b", 0.5, 0.5, 0.5], ["Ga", "4m", 0, 0.5, 0.2376], ["Se", "4n", 0.2212, 0.2212, 0.3729], ["Se", "4n", 0.2634, 0.2634, 0.8862]], "relaxed_in": "r²SCAN+rVV10", "starting_structure": "a calculated one, made by putting other elements into a structure from the Materials Project or the Crystallography Open Database and relaxing it with the learned potential PET-OMat", "slab": {"atoms": 70, "thickness_A": 24.6, "surface_cell": {"a": 5.46, "b": 12.59, "gamma": 90.0}}}, "values": {"surface_energy_J_per_m2": 0.63, "ionisation_energy_eV": 5.49, "electron_affinity_eV": 4.76, "ionisation_energy_hse06_eV": 6.0, "electron_affinity_hse06_eV": 4.6, "gap_at_face_eV": 0.58, "filled_surface_states_above_valence_top_eV": 0.14, "tensile_surface_stress_averaged_over_directions_N_per_m": 0.3, "outer_atoms_move_out_from_slab_middle_A": {"Se": 0.06}}, "ground_state": {"method": "r²SCAN+rVV10", "program": "dft", "energy_above_hull_meV_per_atom": 8, "magnetic_order": "none"}, "run_times": {"this_property": ["The learned potential PET-OMat, first guess at the structure, which DFT may not use (14 atoms): 7 s on 4 vCPUs (Intel Xeon).", "The learned potential PET-OMat, screening and relaxations of candidate slabs, 3 runs (at most 128 atoms): from 78 s (1 face) to 8.1 min (13 faces) on 16 vCPUs, summing to 11 min.", "r²SCAN+rVV10 relaxation in a fixed cell, 8 runs (cell with vacuum): from 31 s (28 atoms, 15 k-points, 5 steps) to 9.6 min (112 atoms, 8 k-points, 4 steps) on 16 vCPUs, summing to 28 min.", "r²SCAN+rVV10 relaxation in a fixed cell (168 atoms, 8 k-points, cell with vacuum, 7 steps): 17 min on 32 vCPUs (Intel Xeon).", "r²SCAN+rVV10 single point, 12 runs: from 15 s (28 atoms, 54 k-points) to 8.4 min (168 atoms, 15 k-points, cell with vacuum) on 16 vCPUs, summing to 23 min.", "r²SCAN+rVV10 single point, 3 runs: from 49 s (14 atoms, 126 k-points) to 90 s (28 atoms, 6 k-points, cell with vacuum) on 4 vCPUs, summing to 3.2 min.", "r²SCAN+rVV10 single point with band energies, 3 runs (cell with vacuum): from 88 s (56 atoms, 18 k-points, bands at 18 k-points) to 4.0 min (84 atoms, 12 k-points, bands at 13 k-points) on 16 vCPUs (AMD EPYC), summing to 8.9 min.", "r²SCAN+rVV10 single point with band energies, 2 runs (14 atoms, bands at 1 k-point): 18 s (75 k-points) and 26 s (64 k-points) on 4 vCPUs.", "HSE06 single point with band energies (14 atoms, 75 k-points, bands at 3 k-points): 48 s on 16 vCPUs (AMD EPYC).", "HSE06 single point, 3 runs (cell with vacuum): from 98 s (28 atoms, 6 k-points) to 3.8 min (56 atoms, 3 k-points) on 16 vCPUs, summing to 8.1 min.", "Together these used 31 vCPU-hours.", "These runs were for 4 cuts of its faces together."]}}